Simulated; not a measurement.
{"formula": "Mg2SiO4", "space_group": "Pnma", "property": "relaxed structure and ground state", "method": {"name": "r²SCAN", "program": "dft", "in_general": "The crystal is relaxed with density functional theory in a plane-wave PAW code, using r²SCAN, a meta-GGA functional, with spin. DFT starts from a learned potential's guess (PET-MAD or PET-OMat) where that lies near the starting structure, and from the starting structure too where the guess goes far. A few collinear magnetic orders are tried wherever a moment survives, and the relaxation keeps the starting symmetry unless such an order lowers it. All this is at 0 K, for perfectly ordered crystals, without zero-point energy, spin–orbit coupling, a Hubbard U or long-range dispersion forces."}, "structure": {"cell": {"a": 10.184, "b": 5.974, "c": 4.752}, "sites": [["Mg", "4a", 0, 0, 0], ["Mg", "4c", 0.2232, 0.25, 0.4913], ["Si", "4c", 0.4062, 0.25, 0.9259], ["O", "4c", 0.0535, 0.25, 0.7221], ["O", "4c", 0.4085, 0.25, 0.2659], ["O", "8d", 0.163, 0.5326, 0.2764]], "relaxed_in": "r²SCAN", "starting_structure": "a measured one from the Crystallography Open Database", "before_relaxation": {"space_group": "Pnma", "cell": {"a": 10.201, "b": 5.983, "c": 4.755}, "sites": [["Mg", "4a", 0, 0, 0], ["Mg", "4c", 0.2227, 0.25, 0.4915], ["Si", "4c", 0.406, 0.25, 0.9264], ["O", "4c", 0.0531, 0.25, 0.7211], ["O", "4c", 0.4084, 0.25, 0.2653], ["O", "8d", 0.1627, 0.5332, 0.2778]]}}, "values": {"volume_Å3_per_atom": 10.33, "density_g_per_cm3": 3.23, "formation_energy_eV_per_atom": -3.079, "cohesive_energy_eV_per_atom": 5.86, "band_gap_eV": 5.66, "least_direct_gap_eV": 5.66, "magnetic_order": "none"}, "measured": ["Measured at an unlisted temperature: a = 10.201 Å, b = 5.983 Å and c = 4.755 Å (Yamazaki and Toraya, Journal of Applied Crystallography, 1999; COD 9014297). The relaxed volume is 0.4% smaller. In the measured cell, the relaxed fractional coordinates put every atom within 0.01 Å of its measured place."], "notes_on_the_results": {"notes": ["Relaxed Mg₂SiO₄: space group Pnma, 28 atoms in the primitive cell, 10.33 Å³ per atom, 3.23 g/cm³", "Neighbours: Mg1 has 6 O (2 at 2.07, 2 at 2.08 and 2 at 2.13 Å) [MgO₆ octahedron, angles 75 to 105°]. Mg2 has 6 O at 2.05 to 2.21 Å [MgO₆ octahedron, angles 72 to 110°]. Si has 4 O (1 at 1.62, 2 at 1.64 and 1 at 1.66 Å) [SiO₄ tetrahedron, angles 102 to 116°]. O1 has 1 Si at 1.66 Å and 3 Mg (1 at 2.05 and 2 at 2.07 Å). O2 has 1 Si at 1.62 Å and 3 Mg (2 at 2.08 and 1 at 2.17 Å). O3 has 1 Si at 1.64 Å and 3 Mg (1 at 2.07, 1 at 2.13 and 1 at 2.21 Å). The shortest Mg–Si distance is 2.69 Å, Mg–Mg 2.99 Å and Si–Si 3.62 Å.", "Formation energy: −3.079 eV per atom, from hcp Mg (space group P6_3/mmc), Si (space group Fd-3m) and O₂ molecules.", "Magnetism: no moments survive from a start with parallel spins.", "Band gap (r²SCAN): 5.66 eV, direct, at Γ."]}, "run_times": {"this_calculation": ["r²SCAN single point (28 atoms, 36 k-points, spin-polarised): 19 s on 4 vCPUs (Intel Xeon).", "r²SCAN single point (28 atoms, 140 k-points): 19 s on 16 vCPUs (Intel Xeon).", "r²SCAN relaxation (28 atoms, 36 k-points, 4 steps): 8 s on 16 vCPUs (Intel Xeon).", "r²SCAN single point with band energies (28 atoms, 36 k-points, bands at 72 k-points): 48 s on 16 vCPUs (Intel Xeon).", "r²SCAN single point with band energies (28 atoms, 36 k-points, bands at 4 k-points): 12 s on 4 vCPUs (Intel Xeon).", "Together these used 22 vCPU-minutes."]}}